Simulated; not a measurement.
{"material": "amorphous La₀.₉Y₀.₁O₁.₀₉N₀.₂₇ on 4H-SiC", "family": "amorphous insulators on GaN and silicon carbide", "design": {"channel": "4H-SiC", "host": "La", "guest": "Y", "share": 0.1, "nitrogen": 0.2}, "what": "one cell of amorphous La₀.₉Y₀.₁O₁.₀₉N₀.₂₇", "formula": "La35Y4N11O42", "method": "Quenched from the melt with the learned potential PET-MAD, which also gave the vibrations, and relaxed with its cell in r²SCAN (our DFT code). The gap with vibrations is from one snapshot, so its difference from the gap at rest is noisy. A gap is at Γ. It passes over one filled level for every 20 anions, and up to as many empty ones that are spread over fewer than ten atoms. The optical permittivity is from r²SCAN in VASP.", "check_against_measurements": {"summary": "Barriers for holes were compared with 18 photoemission values from three groups, mostly of simple oxides on GaN. A change of insulator within one group's values was 0.63 eV off, against 1.03 eV for predicting no change, but among the metal oxides alone it was hardly better than predicting no change. Barriers for electrons failed the same check (1.6 eV off, no better than no change), and oxynitrides, the interface's own dipole and the other properties are unchecked.", "properties": {"barrier for holes": {"bar": "missed, with an error in a change of 0.63 eV, where 0.5 was allowed and predicting no change gives 1.03", "least_change_taken_as_resolved": "0.65 eV"}}, "failed": {"barrier for electrons": "an error in a change of 1.63 eV, against a bar of 0.50 and 1.60 for predicting no change"}}, "known_limit": "Against 12 measured cases on GaN and SiC, ten of this method's conduction edges were within about 0.8 eV, as often high as low. MgO's was about 3 eV too low, and that of an oxide of Al and Ti 1.5 eV too high. So a change in the barrier for electrons between insulators was no better than predicting none.", "caveats": ["By our own rule, a cell is partly crystallised if its cations' strongest Bragg peak is over half a perfect crystal's. Glassy ones have 0.15 to 0.4 of it, and some lie between.", "The hybrid's gaps of these glasses can miss those of real films by about 2 eV either way. Silica's is 9.9 eV against a measured 8.9 (Afanas'ev and Stesmans, 2000), and MgO's barriers on GaN are 2.3 eV for holes and 0.1 for electrons, against a measured 1.2 and 2.8 (Supardan and colleagues, 2019)."], "quench_ps": 13.8, "partly_crystallised": false, "density_g_cm3": 5.617, "optical_permittivity_zz": 4.62, "gap_ev": {"r2scan": 2.354, "hse06": 3.111, "dielectric_dependent_pbe0": 3.594, "dielectric_dependent_pbe0_with_vibrations": 3.375}, "cations": {"La": {"anions_around": 5.629, "median_bond_angstrom": 2.45}, "Y": {"anions_around": 5.25, "median_bond_angstrom": 2.261}}, "largest_force_left_ev_angstrom": 0.016, "structure_from_learned_potential": {"lattice_angstrom": [[12.136, 0.0, 0.0], [0.0, 12.136, 0.0], [0.0, 0.0, 12.136]], "sites_fractional": [["La", 0.3322, 0.9117, 0.0155], ["La", 0.5421, 0.1956, 0.4723], ["N", 0.0301, 0.8963, 0.6951], ["O", 0.8766, 0.2853, 0.1191], ["La", 0.7562, 0.4281, 0.1978], ["O", 0.7291, 0.1983, 0.552], ["La", 0.0259, 0.5327, 0.3497], ["O", 0.1346, 0.322, 0.9148], ["La", 0.5166, 0.4854, 0.359], ["La", 0.2338, 0.5803, 0.5771], ["O", 0.5893, 0.531, 0.167], ["N", 0.8385, 0.8376, 0.4275], ["La", 0.0709, 0.7418, 0.8276], ["La", 0.4729, 0.4254, 0.6918], ["O", 0.879, 0.6087, 0.231], ["N", 0.8278, 0.3183, 0.8566], ["O", 0.4113, 0.8373, 0.5394], ["La", 0.8742, 0.6964, 0.0591], ["O", 0.4014, 0.3055, 0.1509], ["N", 0.6846, 0.5587, 0.4436], ["La", 0.2972, 0.7494, 0.351], ["N", 0.2482, 0.6843, 0.7513], ["O", 0.9168, 0.8392, 0.9207], ["N", 0.4239, 0.5542, 0.5397], ["N", 0.1664, 0.9124, 0.3971], ["O", 0.2662, 0.4207, 0.6776], ["N", 0.1377, 0.6696, 0.2564], ["O", 0.5424, 0.7346, 0.3472], ["Y", 0.764, 0.2127, 0.9974], ["O", 0.8224, 0.5253, 0.003], ["La", 0.2176, 0.6479, 0.0874], ["La", 0.5896, 0.9206, 0.6998], ["La", 0.2883, 0.914, 0.6674], ["La", 0.0276, 0.9692, 0.0421], ["La", 0.6916, 0.239, 0.7343], ["La", 0.2381, 0.2443, 0.05], ["O", 0.3677, 0.5922, 0.241], ["N", 0.6381, 0.3276, 0.3458], ["O", 0.6693, 0.0227, 0.3042], ["La", 0.7868, 0.5096, 0.8112], ["O", 0.3959, 0.7257, 0.0028], ["La", 0.512, 0.7067, 0.1532], ["La", 0.5549, 0.6816, 0.5483], ["O", 0.4305, 0.0945, 0.3405], ["O", 0.6684, 0.0608, 0.8151], ["O", 0.6728, 0.4259, 0.6772], ["O", 0.7833, 0.9205, 0.6505], ["O", 0.5758, 0.7263, 0.7347], ["O", 0.2352, 0.0853, 0.6068], ["La", 0.2751, 0.4179, 0.2656], ["La", 0.4924, 0.4221, 0.0193], ["O", 0.9142, 0.6305, 0.7477], ["O", 0.1529, 0.1781, 0.3953], ["O", 0.4551, 0.2532, 0.6222], ["O", 0.2937, 0.4603, 0.0375], ["O", 0.5348, 0.2755, 0.8686], ["N", 0.4201, 0.9298, 0.8212], ["Y", 0.7732, 0.0117, 0.468], ["O", 0.3892, 0.3298, 0.3982], ["La", 0.995, 0.2221, 0.2796], ["O", 0.6431, 0.3158, 0.0889], ["O", 0.9258, 0.0892, 0.4081], ["La", 0.545, 0.1924, 0.2032], ["La", 0.0141, 0.8143, 0.3279], ["La", 0.9061, 0.7609, 0.5984], ["O", 0.0755, 0.5803, 0.9654], ["Y", 0.508, 0.1015, 0.9091], ["O", 0.1581, 0.8309, 0.9951], ["O", 0.1127, 0.3535, 0.1778], ["O", 0.5913, 0.0057, 0.5284], ["La", 0.741, 0.7028, 0.3295], ["N", 0.3675, 0.8667, 0.2172], ["La", 0.7666, 0.3851, 0.4843], ["O", 0.432, 0.5215, 0.8545], ["La", 0.8748, 0.9791, 0.8003], ["O", 0.8625, 0.0565, 0.0008], ["O", 0.1295, 0.0999, 0.1412], ["O", 0.3673, 0.1007, 0.0234], ["O", 0.9016, 0.3783, 0.3467], ["La", 0.2281, 0.4815, 0.8576], ["La", 0.984, 0.3971, 0.0014], ["La", 0.2532, 0.045, 0.2868], ["La", 0.746, 0.9607, 0.1411], ["O", 0.0338, 0.6658, 0.4856], ["La", 0.5079, 0.924, 0.3762], ["O", 0.1792, 0.4453, 0.4372], ["O", 0.7023, 0.7761, 0.1306], ["O", 0.9275, 0.8736, 0.1623], ["Y", 0.4195, 0.7047, 0.8258], ["La", 0.2647, 0.2744, 0.5355], ["O", 0.6214, 0.0857, 0.0547], ["La", 0.0731, 0.0326, 0.5233]]}, "structure_after_r2scan": {"lattice_angstrom": [[12.242, 0.232, -0.102], [0.232, 11.877, 0.174], [-0.102, 0.174, 12.297]], "sites_fractional": [["La", 0.3321, 0.9187, 0.0078], ["La", 0.546, 0.1974, 0.4844], ["N", 0.0059, 0.9009, 0.6878], ["O", 0.8783, 0.2964, 0.1006], ["La", 0.7612, 0.4328, 0.1919], ["O", 0.7531, 0.1889, 0.5551], ["La", 0.0318, 0.5292, 0.3417], ["O", 0.1277, 0.3271, 0.9105], ["La", 0.5255, 0.487, 0.3564], ["La", 0.2299, 0.5858, 0.573], ["O", 0.5856, 0.5325, 0.1673], ["N", 0.8338, 0.8405, 0.4365], ["La", 0.072, 0.7533, 0.8271], ["La", 0.4657, 0.4242, 0.6978], ["O", 0.8766, 0.6051, 0.2313], ["N", 0.8137, 0.3286, 0.8537], ["O", 0.4441, 0.8449, 0.5623], ["La", 0.8915, 0.6937, 0.0611], ["O", 0.4003, 0.2976, 0.1576], ["N", 0.693, 0.5539, 0.4354], ["La", 0.3, 0.7445, 0.3435], ["N", 0.2465, 0.6889, 0.75], ["O", 0.9262, 0.8428, 0.9289], ["N", 0.4207, 0.561, 0.5371], ["N", 0.1781, 0.9102, 0.4089], ["O", 0.2634, 0.4219, 0.6785], ["N", 0.1355, 0.6791, 0.2519], ["O", 0.5432, 0.7284, 0.3484], ["Y", 0.7501, 0.2223, 0.9924], ["O", 0.8077, 0.5416, 0.9946], ["La", 0.2173, 0.6483, 0.0869], ["La", 0.5891, 0.9093, 0.6985], ["La", 0.2963, 0.9103, 0.6669], ["La", 0.0248, 0.976, 0.0442], ["La", 0.6964, 0.2486, 0.7293], ["La", 0.2314, 0.2533, 0.0515], ["O", 0.3673, 0.5905, 0.2335], ["N", 0.6435, 0.3204, 0.3516], ["O", 0.669, 0.0204, 0.2943], ["La", 0.7485, 0.547, 0.8039], ["O", 0.3941, 0.719, 0.0038], ["La", 0.514, 0.7154, 0.1534], ["La", 0.5655, 0.6634, 0.5572], ["O", 0.4358, 0.0939, 0.3547], ["O", 0.6591, 0.0612, 0.8018], ["O", 0.6594, 0.4351, 0.6628], ["O", 0.7669, 0.8474, 0.7094], ["O", 0.5795, 0.6791, 0.7499], ["O", 0.2298, 0.0882, 0.6162], ["La", 0.2845, 0.4128, 0.2778], ["La", 0.485, 0.4261, 0.0276], ["O", 0.9065, 0.6124, 0.7526], ["O", 0.1548, 0.1797, 0.401], ["O", 0.4606, 0.2424, 0.6388], ["O", 0.2862, 0.4565, 0.0338], ["O", 0.5527, 0.284, 0.8756], ["N", 0.421, 0.9122, 0.8177], ["Y", 0.7785, 0.024, 0.442], ["O", 0.3983, 0.3266, 0.4142], ["La", 0.0037, 0.2232, 0.267], ["O", 0.6412, 0.3165, 0.0986], ["O", 0.9384, 0.0732, 0.3823], ["La", 0.553, 0.1885, 0.2119], ["La", 0.0153, 0.8248, 0.3391], ["La", 0.9039, 0.7522, 0.6026], ["O", 0.0665, 0.5977, 0.9676], ["Y", 0.5076, 0.1112, 0.8984], ["O", 0.1619, 0.8455, 0.983], ["O", 0.1252, 0.3593, 0.2004], ["O", 0.6136, 0.0033, 0.5259], ["La", 0.7454, 0.7075, 0.33], ["N", 0.3653, 0.8713, 0.216], ["La", 0.778, 0.3771, 0.4786], ["O", 0.4192, 0.5123, 0.8583], ["La", 0.8579, 0.9732, 0.8003], ["O", 0.8544, 0.0615, 0.9963], ["O", 0.1316, 0.1024, 0.1456], ["O", 0.3534, 0.1115, 0.9886], ["O", 0.9054, 0.376, 0.3393], ["La", 0.2215, 0.4861, 0.855], ["La", 0.9571, 0.4034, 0.9579], ["La", 0.2593, 0.0466, 0.2944], ["La", 0.7453, 0.9593, 0.1292], ["O", 0.0347, 0.6612, 0.4792], ["La", 0.5157, 0.9198, 0.3892], ["O", 0.1846, 0.446, 0.4429], ["O", 0.7016, 0.7774, 0.1312], ["O", 0.9295, 0.8781, 0.1663], ["Y", 0.4184, 0.7015, 0.8292], ["La", 0.2661, 0.2725, 0.543], ["O", 0.6114, 0.087, 0.0469], ["La", 0.0743, 0.0361, 0.5234]]}, "run_times": ["r²SCAN and HSE06 on the channel's crystal in our DFT code (8 atoms): 8 s on 16 vCPUs (Intel Xeon).", "melt, quench and vibrations of the glass with PET-MAD, 6 runs (92 atoms): 2,166 to 2,359 s each on 4 vCPUs (AMD EPYC).", "r²SCAN relaxation of the glass in our DFT code, 6 runs (92 atoms): 174 to 456 s each on 16 vCPUs (AMD EPYC).", "levels of the glass in our DFT code, once with HSE06 and twice with dielectric-dependent PBE0, 6 runs (92 atoms): 299 to 499 s each on 16 vCPUs (AMD EPYC, Intel Xeon).", "melt and quench of the insulator on the channel with PET-MAD, 10 runs (271 atoms): 643 to 1,939 s each on 16 vCPUs (AMD EPYC, Intel Xeon).", "r²SCAN relaxation of the stack in our DFT code, 10 runs (367 atoms): 339 to 830 s each on 16 vCPUs (AMD EPYC, Intel Xeon)."]}